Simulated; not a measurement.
{"formula": "Ca2MgBiSb", "space_group": "Cmc2_1", "property": "refractive index and optical absorption", "method": {"name": "r²SCAN with spin–orbit coupling, by independent particles, with the shift that would give HSE06's gap without the coupling, and without excitons, local fields or phonons", "program": "dft", "known_error": "In our tests it missed 15 measured gaps of compounds of Tl, Pb or Bi by 0.4 eV on average, mostly too low, and eight refractive indices were 4% too high."}, "notes": ["Each transition is smeared by 0.1 eV, which limits how well an onset is placed.", "The remaining notes are on the crystal's structure and ground state.", "The ground state's two gaps alone don't show whether spin–orbit coupling has inverted the bands.", "Without spin–orbit coupling, the gap in r²SCAN+rVV10 of a compound of Pb, Bi or Po can be far wider than the real one, as it is in PbTe and Bi₂Te₃.", "With spin–orbit coupling a gap in r²SCAN+rVV10 is usually too narrow, unless the bands are inverted, so it needn't be nearer the real one than the gap without."], "caution": "Some of these results are doubtful; see the notes after them.", "values": {"refractive_index_at_long_wavelengths": 3.25, "electronic_permittivity": 10.5, "refractive_index_at_589_nm": 4.18, "refractive_index_at_589_nm_by_polarisation": {"along a": 4.19, "along b": 4.34, "along c": 4.01}, "birefringence_at_long_wavelengths": 0.104, "birefringence_at_589_nm": 0.33, "abbe_number": null, "onset_of_direct_absorption_at_1_per_μm_eV": 1.34, "onset_above_band_gap_eV": 0.95, "onset_of_direct_absorption_at_10_per_μm_eV": 2.04, "direct_absorption_at_589_nm_per_μm": 12, "efficiency_of_an_ideal_solar_cell_0.5_μm_thick_by_direct_absorption_percent": 5.2}, "structure": {"cell": {"a": 4.685, "b": 17.576, "c": 7.301}, "sites": [["Ca", "4a", 0, 0.0218, 0], ["Ca", "4a", 0, 0.1953, 0.3023], ["Mg", "4a", 0, 0.4012, 0.1681], ["Bi", "4a", 0, 0.1784, 0.777], ["Sb", "4a", 0, 0.4356, 0.7814]], "relaxed_in": "r²SCAN+rVV10", "starting_structure": "a calculated one from the Open Quantum Materials Database"}, "ground_state": {"method": "r²SCAN+rVV10", "program": "dft", "energy_above_hull_meV_per_atom": 0, "magnetic_order": "none"}, "notes_on_the_results": {"notes": ["Every transition is moved up by 0.17 eV, which without the coupling would make the least direct gap 1.09 eV, as in HSE06. The coupling narrows r²SCAN's least direct gap by 0.26 eV, to 0.66 eV, which the shift makes 0.83 eV. It narrows r²SCAN's band gap by 0.31 eV, and the same change turns the 0.71 eV in HSE06 into 0.39 eV.", "Direct absorption that is under 1 per μm, but can still matter in a thick piece, begins at the least direct gap of 0.83 eV.", "Some polarisation reaches 1 per μm at 1.21 eV, and at 1.42 eV all of them do, a spread of 0.21 eV. By axis, it is first reached at 1.42 eV along a, 1.39 eV along b and 1.21 eV along c.", "Up to 8 eV, the mean ε₂, smoothed, has a peak of 17 at 3.3 eV.", "Light of 589 nm lies above the direct gap, so the index there is the real part of a complex one, which we haven't tested and which can change fast with the wavelength. The mean index rises by 0.3307 from 656 to 486 nm, for an Abbe number of 9.6, which doesn't count, since the crystal absorbs at or near those wavelengths.", "Sunlight (AM1.5G) offers 67.0 mA/cm² above the band gap of 0.39 eV, of which a film 500 nm thick on a mirror, with no reflection at its front, absorbs 40.8 by direct transitions. With only the radiative loss of a perfect absorber with that gap, a film's efficiency would be 5.2%. With so indirect a gap a real film also absorbs with a phonon's help, as silicon does, and could be far more efficient.", "Without the coupling, by the same functional and shift, absorption would reach 1 per μm at 1.55 eV, which is 0.84 eV above its band gap of 0.71 eV; the spread between polarisations would be 0.35 eV; at 589 nm the absorption would be 5.3 per μm and the index 4.09; a film's efficiency would be 12.3%.", "The coupling could be strong enough here to have inverted the bands, which this crystal's symmetry wouldn't show. If it has, this isn't an ordinary insulator's spectrum."]}, "run_times": {"this_property": ["r²SCAN single point, 2 runs (10 atoms): 13 s (36 k-points) and 30 s (160 k-points) on 4 vCPUs (AMD EPYC).", "r²SCAN single point with band energies (10 atoms, 120 k-points, bands at 102 k-points): 26 s on 16 vCPUs (AMD EPYC).", "r²SCAN single point with band energies, 4 runs (10 atoms, 120 k-points): from 22 s (bands at 14 k-points) to 30 s (bands at 23 k-points) on 4 vCPUs (AMD EPYC), summing to 1.7 min.", "HSE06 single point with band energies (10 atoms, 48 k-points, bands at 2 k-points): 28 s on 16 vCPUs (AMD EPYC).", "r²SCAN+SOC single point with band energies (10 atoms, 48 k-points, with a search for the band edges over many further k-points): 18 s on 16 vCPUs (AMD EPYC).", "r²SCAN+SOC ground state and band symmetries (10 atoms, 144 k-points): 1.7 min on 16 vCPUs (AMD EPYC).", "r²SCAN+SOC single point with independent-particle optics (10 atoms, 135 k-points, 3,645-point k-mesh for the optics, 146 empty bands): 65 min on 32 vCPUs (AMD EPYC).", "r²SCAN single point with independent-particle optics (10 atoms, 135 k-points, 3,645-point k-mesh for the optics, 73 empty bands): 5.7 min on 16 vCPUs (AMD EPYC).", "r²SCAN single point with independent-particle optics (10 atoms, 144 k-points, 73 empty bands): 9.6 min on 4 vCPUs (AMD EPYC).", "Together these used 38 vCPU-hours."]}}